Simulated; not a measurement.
{"formula": "SrGeOS", "space_group": "Pbcm", "property": "effective masses", "method": {"name": "r²SCAN without spin–orbit coupling or phonons, as the bare bands' conductivity masses, averaged over each edge's carriers at 300 K", "program": "The DFT code and BoltzTraP2 26.3.1", "known_error": "In our tests against HSE06 with spin–orbit coupling, r²SCAN's mean masses were 8% off for the electrons of 12 semiconductors and 13% off for the holes of nine, which were mostly too light."}, "notes": ["A carrier's mass is the harmonic mean over directions.", "The distance to the next band is the least at one k-point, among the states within 0.1 eV of the edge.", "Coordinates of k are in the reciprocal axes of the conventional cell.", "The remaining notes are on the crystal's structure and ground state.", "The gap in r²SCAN is typically 20 to 30% too narrow, by our tests."], "values": {"electron_mass_mₑ": 0.69, "electron_masses_by_direction_mₑ": {"along c": 0.38, "along b": 1.1, "along a": 1.3}, "electron_density_of_states_mass_mₑ": 0.8, "effective_density_of_conduction_states_at_300_K_per_cm3": 1.8e+19, "conduction_bottom_at": "Γ", "distance_to_the_next_conduction_band_eV": 0.47, "hole_mass_mₑ": 2.2, "hole_masses_by_direction_mₑ": {"along c": 2.1, "along b": 2.2, "along a": 2.2}, "hole_density_of_states_mass_mₑ": 3.8, "effective_density_of_valence_states_at_300_K_per_cm3": 1.9e+20, "valence_top_at": "zone-boundary point k = (0.5, 0.5, 0)", "distance_to_the_next_valence_band_eV": 0.0}, "structure": {"cell": {"a": 8.048, "b": 7.515, "c": 5.763}, "sites": [["Sr", "4d", 0.1869, 0.0075, 0.25], ["Ge", "4d", 0.4031, 0.6171, 0.25], ["O", "4c", 0.6909, 0.25, 0], ["S", "4d", 0.1776, 0.4137, 0.25]], "relaxed_in": "r²SCAN", "starting_structure": "a calculated one from the Open Quantum Materials Database"}, "ground_state": {"method": "r²SCAN", "program": "dft", "energy_above_hull_meV_per_atom": 105, "magnetic_order": "none"}, "notes_on_the_results": {"notes": ["Two bands meet at the valence top, to within 5 meV."]}, "run_times": {"this_property": ["r²SCAN single point with band energies, 2 runs (16 atoms, 24 k-points): 8 s (bands at 39 k-points) and 16 s (bands at 213 k-points) on 16 vCPUs (AMD EPYC).", "r²SCAN single point with band energies, 4 runs (16 atoms, 24 k-points): from 16 s (bands at 251 k-points) to 23 s (bands at 320 k-points) on 16 vCPUs (AMD EPYC), summing to 75 s.", "r²SCAN single point with band energies (16 atoms, 24 k-points, bands at 1 k-point): 12 s on 4 vCPUs (AMD EPYC).", "BoltzTraP2, band interpolation and Boltzmann transport (16 atoms, 7 bands, 570 irreducible k-points): 18 s on 4 vCPUs (AMD EPYC).", "Together these used 28 vCPU-minutes."]}}